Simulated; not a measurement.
{"formula": "Sr4PdO6", "space_group": "R-3c", "property": "Seebeck coefficient against doping and temperature", "of": {"carriers": "electrons"}, "method": {"name": "Boltzmann equation at a constant relaxation time, on HSE06's bands with spin–orbit coupling, as our own script fitted them to its levels and r²SCAN's", "program": "The DFT code and BoltzTraP2 26.3.1"}, "notes": ["BoltzTraP2 interpolated the bands from 83 k-points that symmetry leaves distinct, and misses further points near the edges by about 1 meV.", "Each mass is that of one parabolic band with as many electrons and the same conductivity or Seebeck coefficient.", "The values without an axis are for grains of all orientations side by side.", "While one sign of carrier conducts, the coefficient depends on how the relaxation time changes with energy, and not on its length. The second set of values has scattering in proportion to the density of states, which in doped crystals missed measurements by more, nearly always falling short, and sometimes had the wrong sign.", "Doping only moves the Fermi level in the static crystal's bands, which is crude at 10²¹ per cm³. Phonon drag and polarons are left out, and whether the crystal can be so doped or so heated isn't calculated.", "The remaining notes are on the crystal's structure and ground state.", "In our tests on compounds of Rh, Ir, Pd, Pt or Au with oxygen or a halogen, the gap in r²SCAN was typically 30 to 50% narrower than HSE06's, which may itself be too wide."], "caution": "Some of these results are doubtful; see the notes after them.", "values": {"net_doping_per_cm3": [1e+18, 1e+19, 1e+20, 1e+21], "seebeck_coefficient_microvolt_per_K": {"300 K": [-732, -534, -338, -153], "600 K": [-799, -600, -402, -205], "900 K": [-827, -628, -430, -230]}, "seebeck_coefficient_with_scattering_by_density_of_states_microvolt_per_K": {"300 K": [-646, -449, -260, -110], "600 K": [-760, -561, -364, -179], "900 K": [-803, -605, -407, -212]}, "seebeck_coefficient_by_axis_microvolt_per_K": {"a": {"300 K": [-723, -524, -328, -145], "600 K": [-792, -594, -395, -199], "900 K": [-822, -623, -425, -226]}, "c": {"300 K": [-758, -559, -362, -170], "600 K": [-813, -615, -416, -217], "900 K": [-836, -638, -439, -239]}}, "conductivity_over_relaxation_time_1e18_per_ohm_m_s": {"300 K": [0.0093, 0.093, 0.92, 8.5], "600 K": [0.0073, 0.073, 0.72, 6.8], "900 K": [0.0059, 0.059, 0.59, 5.6]}, "conductivity_over_relaxation_time_by_axis_1e18_per_ohm_m_s": {"a": {"300 K": [0.01, 0.1, 0.99, 8.8], "600 K": [0.0074, 0.074, 0.73, 6.8], "900 K": [0.0058, 0.058, 0.58, 5.4]}, "c": {"300 K": [0.0078, 0.078, 0.78, 8.0], "600 K": [0.0071, 0.071, 0.71, 6.9], "900 K": [0.0061, 0.061, 0.61, 5.9]}}, "fermi_level_above_the_conduction_band_bottom_eV": {"300 K": [-0.15, -0.09, -0.03, 0.05], "600 K": [-0.36, -0.24, -0.12, 0.01], "900 K": [-0.59, -0.42, -0.23, -0.05]}, "conductivity_mass_in_electron_masses": {"300 K": [3.0, 3.0, 3.1, 3.3], "600 K": [3.9, 3.9, 3.9, 4.1], "900 K": [4.8, 4.8, 4.8, 5.1]}, "seebeck_mass_in_electron_masses": {"300 K": [6.4, 6.4, 6.4, 6.3], "600 K": [5.3, 5.3, 5.3, 5.0], "900 K": [4.4, 4.4, 4.4, 4.2]}, "highest_power_factor_over_relaxation_time_1e10_W_per_m_K2_s": {"300 K": 20, "600 K": 29, "900 K": 30}, "doping_at_that_power_factor_per_cm3": {"300 K": 9e+20, "600 K": 1e+21, "900 K": 1e+21}, "seebeck_coefficient_at_that_power_factor_microvolt_per_K": {"300 K": -164, "600 K": -205, "900 K": -230}, "gap_of_these_bands_eV": 3.32}, "structure": {"cell": {"a": 9.724, "c": 11.901}, "sites": [["Sr", "6a", 0, 0, 0.25], ["Sr", "18e", 0.3696, 0, 0.25], ["Pd", "6b", 0, 0, 0], ["O", "36f", 0.0271, 0.1848, 0.4004]], "relaxed_in": "r²SCAN", "starting_structure": "a calculated one from the Materials Project"}, "ground_state": {"method": "r²SCAN", "program": "dft", "energy_above_hull_meV_per_atom": 0, "magnetic_order": "none"}, "notes_on_the_results": {"notes": ["The bands are r²SCAN's, corrected by a fit to HSE06's own levels at 48 k-points. Near the edges the fit misses a point that is left out of it by about 10 meV, on average.", "The bands have a gap of 3.32 eV, against a gap of 2.01 eV in r²SCAN with spin–orbit coupling.", "Within 0.3 eV of their bottom, the conduction bands have minima at Γ (one valley), at Γ (one valley, 0.02 eV higher), at a point near k = (0.17, 0.17, 0) (one valley, 0.18 eV higher) and at Γ (one valley, 0.22 eV higher). Here k is in the reciprocal axes of the conventional cell. Valleys with a barrier of under 15 meV between them count as one.", "The highest power factor is sought among the dopings of 10¹⁷ to 10²¹ per cm³ that give the coefficient the carriers' own sign, and leave the Fermi level within 0.5 eV of the gap. At 600 and 900 K it is still rising at one of those limits."], "on_the_method": {"known_error": "In our only tests with gaps over 1 eV in r²SCAN, on three oxides and TiCoSb, whose gaps reach 2.2 eV, it fell short of all 14 measured coefficients, typically by a third."}}, "run_times": {"this_property": ["r²SCAN+SOC single point with band energies, 5 runs (22 atoms, 32 k-points): from 14 s (bands at 6 k-points) to 39 s (bands at 42 k-points) on 16 vCPUs (AMD EPYC), summing to 2.5 min.", "Gaussian-process model of a hybrid's correction to the bands, 4 runs: 1 to 3 s each on 4 vCPUs (AMD EPYC), summing to 8 s.", "HSE06+SOC single point with band energies, 7 runs (22 atoms, 3×3×3 k-mesh, bands at 6 k-points, light settings): 2.0 to 2.5 min each on 32 vCPUs (AMD EPYC), summing to 15 min.", "BoltzTraP2, band interpolation and Boltzmann transport (22 atoms, 20 bands, 83 irreducible k-points): 6 s on 4 vCPUs (AMD EPYC).", "BoltzTraP2, band interpolation and search for valleys (22 atoms, 20 bands, 83 irreducible k-points): 3 s on 4 vCPUs (AMD EPYC).", "Together these used 8.8 vCPU-hours."]}}